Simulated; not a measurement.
{"property": "capture of carriers at a defect's level", "host": "silicon", "formula": "Si", "space_group": "Fd-3m", "defect": "a vacancy of Si next to an interstitial Li", "symbol": "v_Si–Li_i", "level": "(-1/-2)", "series": ["Capture at the levels of v_Si–Li_i in silicon", "Capture at the (-1/-2) level of v_Si in silicon, alone and with a neighbouring defect", "Capture at the (-1/-2) level of Li_i in silicon, alone and with a neighbouring defect"], "method": "Every value is calculated by DFT, and not measured, in our plane-wave PAW DFT code. Each is under its method's name: the screened hybrid HSE06; DD-r²SCAN, which is r²SCAN with a share of 1/ε∞ = 0.089 of unscreened exact exchange; the middle-range hybrid HISS; or plain r²SCAN, whose gap is too narrow. The cell has 216 sites, on r²SCAN's lattice, with a shifted 2×2×2 k-mesh and smooth cutoffs centred on 300 eV (HSE06, DD-r²SCAN, HISS and r²SCAN). Each charge's start came from a search of many sites, shapes and spins in r²SCAN and HSE06, on an earlier build. HSE06 relaxed those starts. To find two states that a downhill path joins, one charge's structure is then given the other charge and relaxed. Each method relaxed both states at those spins, and followed each along the line through the minima, with closed shells kept unpolarised. Lower electronic states were searched for at both minima's structures, and not at the other points. The points take a looser SCF tolerance than the default, which moved a test's energy by under 0.2 meV. Where the carrier leaves its orbital on the defect, the difference of the two curves is extended as a straight line. Levels have Kumagai and Oba's correction (Phys. Rev. B 89, 195205), and count from that method's own band edges. Cross-sections follow Alkauskas, Yan and Van de Walle (Phys. Rev. B 90, 075202), on each method's anharmonic curves. All take HSE06's electron–phonon coupling with the bands within 26 meV of the edge, uncorrected for the cell's charge, and a point charge's Sommerfeld factor at HSE06's harmonic mean mass. That analysis is by our own code. There is no spin–orbit coupling, dispersion term, vibrational entropy or narrowing of the gap by vibrations.", "lab_check": {"result": "This kind missed most of the marks that were set before it was compared with measurements. Only its levels passed. The figures are HSE06's, mostly for Si, Ge and GaN, and no gate oxide or silicon nitride was checked.", "levels": "Passed in HSE06 and DD-r²SCAN, and missed in the other two. 55 of 57 were found, and missed by 0.13 eV on average (10% of the gap), and by up to 0.67. DD-r²SCAN's missed by 0.13, HISS's by 0.18 and r²SCAN's by 0.28. Differences within a host missed by 0.14 eV, which is 90% of their mean size, though those over 0.2 eV had the right sign in 93% of pairs. The only three in oxides (Ga₂O₃ and ZnO) were all about 0.4 eV too shallow (34 to 71% of their depth). HSE06's gaps of GaN and AlN are 8% too narrow, and the other hybrids' 5 to 16% too wide. Oxides' gaps may be further off.", "relaxation_energies": "Missed. 20 were too large by 0.17 eV on average (53% of the measured mean), as an offset and not a factor, and the other hybrids' were larger still. In GaN about 0.07 eV of that comes from how the measured ones are defined. Changes within a host were good to 28%, and those over 0.1 eV had the right sign in 96% of pairs. Ten phonon energies were 37% too low, largely as they leave out the ions beyond the cell.", "light": "Missed. All 16 energies were too low, by 0.45 eV on average (17%; DD-r²SCAN's missed by 12% and HISS's by 11%) and by up to 1.3 in ZnO, though changes over 0.2 eV within a host all had the right sign. Ten widths in GaN were within 11% on average, but their order was unreliable.", "cross_sections": "Missed badly. 30 of 44 got a value. The 16 that release under three times their relaxation energy were off by a median factor of 10, and by up to 10⁵. The other 14 were off by a median factor of about 6,000, and by up to 10¹⁰ or more, nearly all too low, as were all 7 at attractive centres.", "barriers": "Missed. The cross-sections' own had a value for only 11, which missed by 0.02 eV on average, or as much as their size. Of the 16 classical barriers on the curves, 8 were under 0.1 eV, and the rest were 0.12 to 2.3 eV. So a high barrier or a small cross-section here doesn't show that the real capture is slow."}, "known_error": "A random sample, of 69 levels of 25 defects, was repeated in HSE06 in a cell about twice as large, at one k-point. In gaps over 2 eV the levels moved by 0.3% of the gap on average, the relaxation energies by 1.5% of their mean and the barriers by 5% of theirs. In narrower gaps those were 1.3%, 7% and 27%, the last mostly in a few cases. Cross-sections typically moved under twofold, but at worst by over 10⁵ (in Ge). By the later, fuller set of those repeats, about one in nine distances between the minima, and one in seven Huang–Rhys factors, moved by 10% or more. Searching 26 crossings in all coordinates changed their barriers by about 20% of their mean, and lowered 5 by over 0.1 eV. In a small cell, VASP's HSE06 repeated 172 sums of the two relaxation energies to 0.3% of their mean in the wider gaps, and to 0.5% in the narrower. In one more it ended in another electronic state, and was 55% higher. A barrier that rests on an extended curve is rough. Searching 61 defects again, with three times the random moves, found a lower state at 7 of their 183 stable charges (4%).", "definitions": "Q is the mass-weighted distance along the straight line from the higher charge's minimum (x = 0) to the lower's (x = 1). A charge's relaxation energy is its energy at the other's structure above its own minimum. Its phonon energy is from the cell's curvature along Q about that minimum, and its Huang–Rhys factor counts the phonons in its relaxation. A barrier on the curves is the least classical energy at which the two states meet, with the carrier at its band's edge. Tunnelling or a crossing off the line can make a real activation energy far lower, and a repulsive centre's field adds to it. Marcus's is (released − λ)²/4λ, for the mean relaxation energy λ, where the two are within twofold. A capture is inverted if it releases more than the final charge's relaxation energy. Light's energies are vertical ones, between the level and that band's edge. They're given where they lie in the gap and both charges keep the carrier on the defect, and don't show that it glows. A width is at half height, for a Gaussian. It takes one vibration along the line for all those in the cell, and so is narrower than they would give wherever soft and stiff ones both take part. A cross-section is for direct capture by many phonons alone, into one final structure, and is the coefficient over √(3kT/m), with the density-of-states mass. It leaves out capture through excited or hydrogen-like states, other vibrations, Auger capture and light, so a real one can be far larger. The carrier is taken to be in its band, though many oxides trap holes by themselves. A host's atom between the sites, with an empty site beside it, has sometimes just swung aside by about 1 Å, with its bonds whole. A small v is a vacancy.", "notes_with_values_in_HSE06_unless_they_name_another_method": ["Some of these results are doubtful; see the notes after them."], "band_gap_eV": {"HSE06": 1.14, "DD-r²SCAN": 1.15, "HISS": 1.42, "r²SCAN": 0.77}, "level_above_valence_band_eV": {"HSE06": 0.99, "DD-r²SCAN": 1.0, "HISS": 1.24, "r²SCAN": 0.79}, "distance_between_the_minima_u½Å": {"HSE06": 1.74, "DD-r²SCAN": 1.69, "HISS": 1.74, "r²SCAN": 1.53}, "longest_move_of_an_atom_Å": {"HSE06": 0.22, "DD-r²SCAN": 0.22, "HISS": 0.23, "r²SCAN": 0.18}, "states": [{"charge": -1, "net_spin_μB": 2, "structure_in_HSE06": "One Li lies on a 4-fold site of Si, with 4 Si at 2.39 to 2.51 Å.", "relaxation_energy_eV": {"HSE06": 0.17, "DD-r²SCAN": 0.16, "HISS": 0.2, "r²SCAN": 0.1}, "phonon_energy_meV": {"HSE06": 22, "DD-r²SCAN": 22, "HISS": 24, "r²SCAN": 22}, "Huang_Rhys_factor": {"HSE06": 7.7, "DD-r²SCAN": 7.3, "HISS": 8.5, "r²SCAN": 4.6}}, {"charge": -2, "net_spin_μB": 1, "structure_in_HSE06": "One Li lies on a 4-fold site of Si, with 4 Si at 2.35 to 2.51 Å.", "relaxation_energy_eV": {"HSE06": 0.17, "DD-r²SCAN": 0.17, "HISS": 0.2, "r²SCAN": 0.11}, "phonon_energy_meV": {"HSE06": 23, "DD-r²SCAN": 24, "HISS": 25, "r²SCAN": 23}, "Huang_Rhys_factor": {"HSE06": 7.4, "DD-r²SCAN": 7.1, "HISS": 8.0, "r²SCAN": 4.8}}], "electron_capture": {"reaction": "v_Si–Li_i(-1) + e⁻ → v_Si–Li_i(-2)", "centre": "repulsive", "energy_released_eV": {"HSE06": 0.15, "DD-r²SCAN": 0.15, "HISS": 0.18, "r²SCAN": -0.02}, "barrier_on_the_curves_eV": {"HSE06": 0.0, "DD-r²SCAN": 0.0, "HISS": 0.0, "r²SCAN": 0.04}, "Marcus's_barrier_eV": {"HSE06": 0.0, "DD-r²SCAN": 0.0, "HISS": 0.0, "r²SCAN": 0.04}, "absorbed_light_that_frees_the_carrier_eV": {"HSE06": 0.32, "DD-r²SCAN": 0.31, "HISS": 0.38, "r²SCAN": 0.08}, "direct_multiphonon_cross_section_at_300_K_cm²": {"HSE06": 1.2e-16, "DD-r²SCAN": 1.2e-16, "HISS": 1.1e-16, "r²SCAN": 4.8e-18}, "its_range_among_the_hybrids_in_decades": 0.0, "in_HSE06": {"coupling_eV_per_u½Å": 0.012, "coupling_taken_at": "v_Si–Li_i(-2)", "Sommerfeld_factor_at_300_K": 0.034, "coefficient_at_300_K_cm³_per_s": 2.5e-09, "cross_section_cm²": {"150 K": 6.1e-17, "450 K": 1.4e-16}, "its_activation_energy_near_300_K_eV": 0.02}}, "hole_capture": {"reaction": "v_Si–Li_i(-2) + h⁺ → v_Si–Li_i(-1)", "centre": "attractive", "energy_released_eV": {"HSE06": 0.99, "DD-r²SCAN": 1.0, "HISS": 1.24, "r²SCAN": 0.79}, "barrier_rests_on_an_extended_curve_in": "HSE06, DD-r²SCAN and HISS", "barrier_on_the_curves_eV": {"HSE06": 1.45, "DD-r²SCAN": 1.63, "HISS": 1.91, "r²SCAN": "not found, as too few points count"}, "Marcus's_barrier_eV": {"HSE06": 0.98, "DD-r²SCAN": 1.06, "HISS": 1.34, "r²SCAN": 1.11}, "emitted_light_eV": {"HSE06": 0.82, "DD-r²SCAN": 0.84, "HISS": 1.04, "r²SCAN": 0.69}, "its_width_at_0_K_eV": {"HSE06": 0.13, "DD-r²SCAN": 0.13, "HISS": 0.16, "r²SCAN": 0.08}, "doubts_on_the_cross_section": "In HSE06 the capture releases over three times its relaxation energy, where one vibration gives far too little, and other routes usually take over. An attractive centre often captures much faster through its hydrogen-like states.", "direct_multiphonon_cross_section_at_300_K_cm²": {"HSE06": "under 1e-24", "DD-r²SCAN": "under 1e-24", "HISS": "under 1e-24"}, "in_HSE06": {"coupling_eV_per_u½Å": 0.017, "coupling_taken_at": "v_Si–Li_i(-1)", "Sommerfeld_factor_at_300_K": 14.0}}, "agreement_between_methods": {"the_level_lies": {"in the gap's upper half": "HSE06, DD-r²SCAN and HISS", "outside the gap": "r²SCAN"}, "the_lower_barrier_on_the_curves_is": {"the electron's": "HSE06, DD-r²SCAN and HISS"}, "the_electron's_capture_is": {"not inverted": "HSE06, DD-r²SCAN, HISS and r²SCAN"}, "the_hole's_capture_is": {"inverted": "HSE06, DD-r²SCAN, HISS and r²SCAN"}, "range_of_λ_among_the_hybrids_as_percent_of_its_mean": 21}, "atoms_in_HSE06": {"orbital_that_takes_the_carrier": "By Löwdin's projections at x = 0.5 and one k-point, which can make like atoms differ, it has 42% on Si3 (mostly p) and 11% on Si1 (mostly p), and 7% on the half of the atoms that is furthest from the defect.", "bonds_and_near_distances_that_change_most_Å_from_-1_to_-2": ["Si3–Li1 2.509 → 2.351", "Si2–Li1 2.388 → 2.350", "Si1–Li1 2.387 → 2.351", "Si9–Si5 2.359 → 2.338", "Si6–Si10 2.359 → 2.338", "Si8–Si2 2.343 → 2.323"], "columns": "atom | place at x = 0, in Å from the defect's middle | move to x = 1, in Å | moments at x = 0 and 1, in μB", "nearest_atoms": ["Li1 | 0.00 0.00 0.00 | -0.08 0.01 0.01 | 0.14 0.06", "Si1 | -1.39 -1.37 1.37 | -0.04 0.04 0.02 | 0.09 0.03", "Si2 | -1.39 1.38 -1.37 | -0.04 0.02 0.04 | 0.09 0.03", "Si3 | 1.38 -1.48 -1.48 | -0.08 0.15 0.15 | 0.43 0.03", "Si4 | 1.38 1.48 1.48 | -0.01 -0.03 -0.03 | 0.42 0.42", "Si5 | 2.64 -2.74 0.02 | 0.00 0.01 -0.07 | 0.04 0.00", "Si6 | 2.64 0.02 -2.75 | 0.00 -0.07 0.01 | 0.04 0.00", "Si7 | -0.12 -2.74 -2.74 | 0.08 0.05 0.05 | 0.04 0.02", "Si8 | -2.79 2.70 -0.05 | -0.03 0.03 0.00 | 0.02 0.00", "Si9 | 4.00 -4.09 -1.35 | 0.01 -0.01 0.00 | 0.04 0.00", "Si10 | 4.00 -1.35 -4.10 | 0.01 0.00 -0.01 | 0.04 0.00"]}, "curves_in_HSE06": {"columns": "x | Q in u½Å | the cell's energy in eV above its own minimum, of v_Si–Li_i(-1) | of v_Si–Li_i(-2). Brackets mark a point that the curve leaves out, as one charge's electrons are changing their state there or before it, and a dash one that wasn't obtained.", "points": ["-4.34 | -7.53 | 2.670 | –", "-3.12 | -5.41 | 1.387 | –", "-1.92 | -3.33 | 0.568 | –", "-0.91 | -1.58 | 0.137 | (0.336)", "0.00 | 0.00 | 0.000 | 0.173", "0.25 | 0.43 | 0.011 | 0.102", "0.50 | 0.87 | 0.043 | 0.047", "0.75 | 1.30 | 0.095 | 0.012", "1.00 | 1.74 | 0.168 | 0.000", "1.86 | 3.23 | (0.358) | 0.158", "2.65 | 4.61 | – | 0.621", "3.44 | 5.97 | – | 1.409", "4.26 | 7.40 | – | 2.590"]}, "host_crystal": {"primitive_cell_Å": ["0.0000 2.7221 -2.7221", "-2.7221 -2.7221 0.0000", "0.0000 2.7221 2.7221"], "supercell_matrix": [[-3, -6, -3], [-3, 0, 3], [-3, 0, -3]], "nearest_image_Å": 16.3, "means_over_directions_in_HSE06": {"optical_permittivity": 11.22, "static_permittivity": 11.2}, "masses_of_one_band_and_valley_in_HSE06": {"electron": {"density_of_states": 0.32, "harmonic_mean": 0.26}, "hole": {"density_of_states": 0.57, "harmonic_mean": 0.22}}}, "notes_on_the_results": {"notes_with_values_in_HSE06_unless_they_name_another_method": ["v_Si–Li_i(-1) has parallel spins that are shared among several atoms, which a hybrid's single determinant may favour too much.", "In the search for starts v_Si–Li_i(-1) had another spin within 0.1 eV, so its spin is undecided.", "In r²SCAN the level lies outside the gap, so one of the two charges would give up its carrier to a band."]}, "run_times": ["HSE06 relaxation and search for lower electronic states in our DFT code, 3 runs (216 atoms): 40 to 61 s each on one H200.", "HSE06 in our DFT code: both charges' relaxations, the points of both curves, and the searches for lower electronic states (216 atoms): 294 s on one H200.", "HSE06 relaxation of the perfect supercell, and band edges in the primitive cell, in our DFT code (216 atoms): 23 s on one H200.", "HSE06 electron–phonon couplings with the band edges in our DFT code (216 atoms): 271 s on one H200.", "DD-r²SCAN in our DFT code: both charges' relaxations, the points of both curves, and the searches for lower electronic states (216 atoms): 378 s on one H200.", "DD-r²SCAN relaxation of the perfect supercell, and band edges in the primitive cell, in our DFT code (216 atoms): 19 s on one H200.", "HISS in our DFT code: both charges' relaxations, the points of both curves, and the searches for lower electronic states (216 atoms): 301 s on one H200.", "HISS relaxation of the perfect supercell, and band edges in the primitive cell, in our DFT code (216 atoms): 29 s on one H100.", "r²SCAN in our DFT code: both charges' relaxations, the points of both curves, and the searches for lower electronic states (216 atoms): 2,701 s on 32 vCPUs (AMD EPYC).", "r²SCAN relaxation of the perfect supercell, and band edges in the primitive cell, in our DFT code (216 atoms): 36 s on 32 vCPUs (AMD EPYC)."]}